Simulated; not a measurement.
{"formula": "AgC2N5", "space_group": "P2_1/c", "property": "Bader charges", "method": {"name": "r²SCAN, with Bader's analysis of the density", "program": "our DFT code", "known_error": "In our tests on over 100 crystals, our DFT code's and VASP's mean charges of an element differed by 0.01 e in the median, and by about 0.3 e at most, in perchlorates, where our DFT code's match a calculation with all the electrons."}, "notes": ["Sites are numbered by element in the order of the structure's list, and are given only where an element's atoms differ by 0.05 e or more.", "A Bader charge is not an oxidation state: in a salt it's usually smaller, and in an alloy it also counts how the atoms share the space.", "Our own script averages the atoms' charges, and gives any maximum of the density on a bond between two like atoms of a non-metal or metalloid to those atoms.", "The remaining notes are on the crystal's structure and ground state.", "The gap in r²SCAN is typically 20 to 30% too narrow, by our tests."], "caution": "The crystal's structure or ground state is in some doubt; see the notes after the results.", "structure": {"cell": {"a": 7.888, "b": 7.632, "c": 9.709, "beta": 135.05}, "sites": [["Ag", "4e", 0.1037, 0.0438, 0.3641], ["C", "4e", 0.3767, 0.6837, 0.6521], ["C", "4e", 0.4588, 0.1835, 0.8642], ["N", "4e", 0.1072, 0.738, 0.1358], ["N", "4e", 0.1909, 0.607, 0.723], ["N", "4e", 0.2208, 0.6866, 0.089], ["N", "4e", 0.3605, 0.5545, 0.7356], ["N", "4e", 0.324, 0.1806, 0.8773]], "relaxed_in": "r²SCAN", "starting_structure": "a calculated one from the Materials Cloud three-dimensional crystals database, as copied in the data set Massive Atomic Diversity"}, "values": {"mean_charges_e": {"Ag": 0.7, "C": 1.07, "N": -0.57}, "charges_of_unlike_sites_e": {"C1": 1.15, "C2": 1.0, "N1": -0.15, "N2": -0.16, "N3": -0.65, "N4": -0.62, "N5": -1.26}, "mean_basin_volumes_Å3": {"Ag": 20.8, "C": 8.0, "N": 13.3}}, "ground_state": {"method": "r²SCAN", "program": "our DFT code", "energy_above_hull_meV_per_atom": 481, "magnetic_order": "none"}, "notes_on_the_results": {"notes": ["The remaining notes are on the crystal's structure and ground state.", "The crystal's relaxation moved far from the starting structure."]}, "run_times": {"this_property": ["Our DFT code, r²SCAN single point with Bader charges (32 atoms, 90 k-points): 20 s on 16 vCPUs (AMD EPYC)."]}}